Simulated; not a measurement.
{"formula": "Sc11Pt4Ga9", "space_group": "Cmmm", "property": "electric field gradients and quadrupole couplings", "method": {"name": "r²SCAN", "program": "dft", "known_error": "These runs use's own PAW data, which differ from the ground state's."}, "notes": ["The gradients are for atoms at rest. Vzz is the tensor's principal value of largest size. A coupling is the size of eQVzz/h, for the isotope's tabulated quadrupole moment Q (Stone, IAEA, INDC(NDS)-0833, 2021). A site's number counts its element's sites in the structure's order.", "Spin–orbit coupling is left out, which can move the gradients at and beside Pt. In our tests it moved some heavy elements' by next to nothing, and Bi's in Bi₂Se₃ by over half.", "We haven't compared a gradient at Pt with measurement, so the known error doesn't cover it."], "structure": {"cell": {"a": 13.315, "b": 20.102, "c": 3.323}, "sites": [["Sc", "2a", 0, 0, 0], ["Sc", "4g", 0.2999, 0, 0], ["Sc", "4i", 0, 0.1619, 0], ["Sc", "4i", 0, 0.3691, 0], ["Sc", "8p", 0.2349, 0.1743, 0], ["Pt", "8q", 0.1564, 0.3976, 0.5], ["Ga", "2c", 0.5, 0, 0.5], ["Ga", "8q", 0.1036, 0.263, 0.5], ["Ga", "8q", 0.1402, 0.072, 0.5]], "relaxed_in": "r²SCAN", "starting_structure": "a calculated one from the Alexandria database"}, "values": {"sites": {"Sc1": {"Vzz_1e21_V_per_m2": -1.47, "asymmetry": 0.54, "isotope": "45Sc", "quadrupole_coupling_size_MHz": 7.83, "highest_NQR_line_MHz": 1.63}, "Sc2": {"Vzz_1e21_V_per_m2": 4.8, "asymmetry": 0.37, "isotope": "45Sc", "quadrupole_coupling_size_MHz": 25.5, "highest_NQR_line_MHz": 5.4}, "Sc3": {"Vzz_1e21_V_per_m2": -0.28, "asymmetry": 0.33, "isotope": "45Sc", "quadrupole_coupling_size_MHz": 1.5, "highest_NQR_line_MHz": 0.318}, "Sc4": {"Vzz_1e21_V_per_m2": 4.56, "asymmetry": 0.31, "isotope": "45Sc", "quadrupole_coupling_size_MHz": 24.2, "highest_NQR_line_MHz": 5.14}, "Sc5": {"Vzz_1e21_V_per_m2": 2.7, "asymmetry": 0.59, "isotope": "45Sc", "quadrupole_coupling_size_MHz": 14.4, "highest_NQR_line_MHz": 2.97}, "Pt": {"Vzz_1e21_V_per_m2": 31.2, "asymmetry": 0.69, "Vzz_axis": "along c"}, "Ga1": {"Vzz_1e21_V_per_m2": 4.9, "asymmetry": 0.12, "isotope": "69Ga", "quadrupole_coupling_size_MHz": 20.3, "highest_NQR_line_MHz": 10.2}, "Ga2": {"Vzz_1e21_V_per_m2": 4.24, "asymmetry": 0.71, "isotope": "69Ga", "quadrupole_coupling_size_MHz": 17.5, "highest_NQR_line_MHz": 9.47}, "Ga3": {"Vzz_1e21_V_per_m2": -4.31, "asymmetry": 0.52, "isotope": "69Ga", "quadrupole_coupling_size_MHz": 17.8, "highest_NQR_line_MHz": 9.3}}}, "ground_state": {"method": "r²SCAN", "program": "dft", "energy_above_hull_meV_per_atom": 26, "magnetic_order": "none"}, "notes_on_the_results": {"notes": ["By Löwdin's projections in the DFT code, Pt's d orbitals hold 8.96 electrons, and dxy + dx²−y² − (dxz + dyz)/2 − dz² is −0.02, with z along the axis of Vzz. These counts move charge from anions to cations, so they compare only between sites with like neighbours, and to about 0.03 electron. A positive imbalance makes Vzz more positive, but uneven p orbitals, which aren't counted, often outweigh it.", "The gradient at Pt is what is left of large parts that cancel.", "At Sc1, Sc2, Sc3, Sc4, Sc5, Ga1, Ga2 and Ga3, a coarser mesh of k-points may change the gradient by up to a quarter, or by 0.04 × 10²¹ V/m² where it is small."]}, "run_times": {"this_property": ["r²SCAN single point with electric field gradients (24 atoms, 480 k-points): 44 s on 16 vCPUs (Intel Xeon).", "r²SCAN single point with electric field gradients on a coarser k-mesh as a check (24 atoms, 216 k-points): 44 s on 4 vCPUs (Intel Xeon).", "r²SCAN single point (24 atoms, 216 k-points): 37 s on 16 vCPUs (AMD EPYC).", "Together these used 25 vCPU-minutes."]}}